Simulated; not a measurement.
{"formula": "YVO4", "space_group": "I4_1/amd", "property": "relaxed structure and ground state", "method": {"name": "LDA", "program": "dft", "in_general": "The crystal is relaxed with density functional theory in a plane-wave PAW code, using LDA, the local density approximation, with spin. DFT starts from a learned potential's guess (PET-MAD or PET-OMat) where that lies near the starting structure, and from the starting structure too where the guess goes far. A few collinear magnetic orders are tried wherever a moment survives, and the relaxation keeps the starting symmetry unless such an order lowers it. All this is at 0 K, for perfectly ordered crystals, without zero-point energy, spin–orbit coupling, a Hubbard U or long-range dispersion forces.", "caveats": ["Its PAW files were made for PBE, and in tests two programs' LDA formation energies typically differed by 0.01 eV per atom, and by 0.02 in oxides."]}, "values": {"volume_Å3_per_atom": 12.76, "density_g_per_cm3": 4.42, "formation_energy_eV_per_atom": -3.347, "band_gap_eV": 2.93, "least_direct_gap_eV": 2.93, "magnetic_order": "none"}, "structure": {"origin_choice": 2, "cell": {"a": 7.036, "c": 6.186}, "sites": [["Y", "4a", 0, 0.75, 0.125], ["V", "4b", 0, 0.25, 0.375], ["O", "16h", 0, 0.065, 0.1996]], "relaxed_in": "LDA", "starting_structure": "a measured one from the Crystallography Open Database", "before_relaxation": {"space_group": "I4_1/amd", "origin_choice": 2, "cell": {"a": 7.118, "c": 6.289}, "sites": [["Y", "4a", 0, 0.75, 0.125], ["V", "4b", 0, 0.25, 0.375], ["O", "16h", 0, 0.0658, 0.2008]]}}, "measured": ["Measured at an unlisted temperature: a = 7.118 Å and c = 6.289 Å (Chakoumakos et al., Journal of Solid State Chemistry, 1994; COD 9009764). The relaxed volume is 3.9% smaller. In the measured cell, the relaxed fractional coordinates put every atom within 0.01 Å of its measured place."], "notes_on_the_results": {"notes": ["Relaxed YVO₄: space group I4_1/amd, 12 atoms in the primitive cell, 12.76 Å³ per atom, 4.42 g/cm³", "Neighbours: Y has 8 O (4 at 2.26 and 4 at 2.39 Å) [distorted YO₈ triangular dodecahedron]. V has 4 O at 1.69 Å [VO₄ tetrahedron, angles 100 to 114°]. O has 1 V at 1.69 Å and 2 Y at 2.26 and 2.39 Å. The shortest Y–V distance is 3.09 Å, Y–Y 3.84 Å and V–V 3.84 Å.", "Formation energy: −3.347 eV per atom, from hcp Y (space group P6_3/mmc), bcc V (space group Im-3m) and O₂ molecules.", "Magnetism: no moments survive from a start with parallel spins.", "Band gap (LDA): 2.93 eV, direct, at Γ."]}, "run_times": {"this_calculation": ["LDA single point, 2 runs (12 atoms): 6 s (256 k-points) and 10 s (4×4×4 k-mesh, spin-polarised) on 4 vCPUs (Intel Xeon).", "LDA relaxation (12 atoms, 4×4×4 k-mesh, 4 steps): 13 s on 4 vCPUs (AMD EPYC).", "LDA single point with band energies, 2 runs (12 atoms, 4×4×4 k-mesh): 2 s (bands at 9 k-points) and 4 s (bands at 60 k-points) on 4 vCPUs (AMD EPYC).", "Together these used 2.3 vCPU-minutes."]}}